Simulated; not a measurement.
{"formula": "SrAu2Ga5", "space_group": "Immm", "property": "optical response and colour of a metal", "method": {"name": "r²SCAN", "program": "dft", "known_error": "In our tests on 21 metals, its reflectance near 633 nm missed the measured one by 4 percentage points in the median, but by 19 to 28 in copper, TiN and AuAl₂, and in an earlier test by 38 in VN."}, "notes": ["The spectrum is that of independent particles, without local fields or spin–orbit coupling. The free electrons' damping isn't calculated, but taken as 0.1 eV. The transitions between bands are smeared by 0.1 eV, and their lifetimes, which would smooth peaks and dips, are left out.", "A reflectance is a flat surface's at normal incidence, and the colour is that of its mirror reflection in daylight. They and ε are means over polarisations. The film is free-standing and has that mean ε, and the sunlight is AM1.5G. The sphere is far smaller than the wavelength, and a value for a range is a mean over photon energy.", "r²SCAN puts the filled d bands of Au too high, so any transitions from them begin too low, in a true metal by some tenths of an eV.", "The lowest plasmon is taken as the first energy at which ε₁ rises through zero with an ε₂ under 2, or under 5 if that zero is sharp. The strongest peak of energy loss can lie far higher. Over 8 eV ε₁ often grazes zero, so the plasmon can be many eV wide, and another zero could have counted. Its energy hasn't been tested against measurement."], "values": {"unscreened_plasma_energy_of_free_electrons_eV": 5.2, "least_unscreened_plasma_energy_over_polarisations_eV": 4.62, "polarisation_of_plasmon_and_onset": "along a", "lowest_plasmon_eV": 12.91, "interband_onset_eV": null, "reflectance_percent": {"450 nm": 66, "550 nm": 68, "633 nm": 67, "650 nm": 68}, "permittivity_at_633_nm": {"ε1": -11, "ε2": 27}, "interband_ε2": {"0.5 eV": 80, "0.75 eV": 60, "1 eV": 44, "1.25 eV": 37, "1.5 eV": 40, "2 eV": 26, "3 eV": 13, "5 eV": 4.2}, "plasmonic_quality_−ε1/ε2_at_633_nm": 0.43, "colour_CIELAB": {"L*": 86, "a*": -1, "b*": 2, "C*": 2}, "sunlight_absorbed_by_an_opaque_piece_percent": 31, "daylight_through_a_10_nm_film_percent": 17, "width_of_hyperbolic_range_eV": 0.0, "absorption_of_a_small_sphere_in_water_um2_per_um3": {"400 to 700 nm": 12, "700 to 1350 nm": 3.5}, "mean_interband_ε2_from_800_to_2500_nm": 50}, "structure": {"cell": {"a": 4.247, "b": 7.363, "c": 10.187}, "sites": [["Sr", "2a", 0, 0, 0], ["Au", "4j", 0.5, 0, 0.2496], ["Ga", "2d", 0.5, 0, 0.5], ["Ga", "8l", 0, 0.1874, 0.3627]], "relaxed_in": "r²SCAN", "starting_structure": "a calculated one from the Open Quantum Materials Database"}, "ground_state": {"method": "r²SCAN", "program": "dft", "energy_above_hull_meV_per_atom": 70, "magnetic_order": "none"}, "notes_on_the_results": {"notes": ["The free electrons' plasma energy is 5.20 eV (5.8 along a, 4.6 along b and 5.1 along c). The plasmon is given for light polarised along a, where the crystal conducts best. That polarisation's ε₁ first rises through zero at 1.24 eV, but with an ε₂ of 31 that is too damped to count as a plasmon. The lowest zero that is sharp, or has little loss, is the plasmon at 12.91 eV.", "Up to 8 eV, the mean ε₂ of the transitions between bands has a local peak of 81 at 0.5 eV. For light polarised along a, the ε₂ of the transitions between bands is already over 1 at 0.3 eV, the lowest energy that is looked at, so no onset is given. A clear window, in which it stays under 1 just above the plasmon, is looked for only where the plasmon lies under 5 eV.", "At 633 nm, depending on the polarisation, it reflects 71% along a, 61% along b and 70% along c, a contrast of 9 points by the unrounded values.", "The absorption of a small sphere of it in water has no strong, clear peak between 0.5 and 5 eV, but rises to 113 μm² per μm³ by 5 eV. The sphere's plasmon needs ε₁ near −3.5 and a small ε₂.", "From 1.25 eV to 1.52 eV, ε₁ is negative for one polarisation and positive for another. But to count as hyperbolic it has to be larger in size than ε₂ in both, and no such range is 0.05 eV wide. Within that stretch it comes nearest at 1.36 eV, where ε is 6.6 + 36i along a, −0.01 + 35i along b and −20 + 44i along c."]}, "run_times": {"this_property": ["r²SCAN single point with independent-particle optics (8 atoms, 360 k-points, 110 bands, k·p interpolation between the k-points): 3.0 min on 4 vCPUs (Intel Xeon)."]}}